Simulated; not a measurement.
{"formula": "ZrNb2Rh5", "space_group": "Pbam", "property": "electric field gradients and quadrupole couplings", "method": {"name": "r²SCAN", "program": "dft", "known_error": "In our tests on 74 crystals, 83 quadrupole couplings of various elements lay typically 10% from the measured ones, and within 25% four times in five, though small ones can be far off."}, "notes": ["The gradients are for atoms at rest. Vzz is the tensor's principal value of largest size. A coupling is the size of eQVzz/h, for the isotope's tabulated quadrupole moment Q (Stone, IAEA, INDC(NDS)-0833, 2021). A site's number counts its element's sites in the structure's order."], "caution": "Some of these results are doubtful; see the notes after them.", "values": {"sites": {"Zr": {"Vzz_1e21_V_per_m2": -3.45, "asymmetry": 0.83, "isotope": "91Zr", "quadrupole_coupling_size_MHz": 14.7, "highest_NQR_line_MHz": 3.99}, "Nb": {"Vzz_1e21_V_per_m2": -2.33, "asymmetry": 0.4, "Vzz_axis": "at 48° to its shortest bond (to Rh)", "isotope": "93Nb", "quadrupole_coupling_size_MHz": 18.1, "highest_NQR_line_MHz": 2.97}, "Rh1": {"Vzz_1e21_V_per_m2": -2.5, "asymmetry": 0.98}, "Rh2": {"Vzz_1e21_V_per_m2": -4.07, "asymmetry": 0.9}, "Rh3": {"Vzz_1e21_V_per_m2": -2.81, "asymmetry": 0.79}}}, "structure": {"cell": {"a": 5.587, "b": 11.143, "c": 4.04}, "sites": [["Zr", "2a", 0, 0, 0], ["Nb", "4h", 0.1807, 0.354, 0.5], ["Rh", "2c", 0, 0.5, 0], ["Rh", "4g", 0.0474, 0.7508, 0], ["Rh", "4h", 0.2182, 0.1184, 0.5]], "relaxed_in": "r²SCAN", "starting_structure": "a calculated one from the Alexandria database"}, "ground_state": {"method": "r²SCAN", "program": "dft", "energy_above_hull_meV_per_atom": 86, "magnetic_order": "none"}, "notes_on_the_results": {"notes": ["By Löwdin's projections, Nb's d orbitals hold 4.11 electrons, and dxy + dx²−y² − (dxz + dyz)/2 − dz² is −0.02, with z along the axis of Vzz. These counts move charge from anions to cations, so they compare only between sites with like neighbours, and to about 0.03 electron. A positive imbalance makes Vzz more positive, but uneven p orbitals, which aren't counted, often outweigh it.", "At Zr, Rh1, Rh2 and Rh3, a coarser mesh of k-points may change the gradient by up to a quarter, or by 0.04 × 10²¹ V/m² where it is small.", "Where the asymmetry is near 1, Vzz's sign and axis say little."]}, "run_times": {"this_property": ["r²SCAN single point with electric field gradients, 2 runs (16 atoms): 21 s (378 k-points) and 33 s (704 k-points) on 16 vCPUs (Intel Xeon).", "r²SCAN single point (16 atoms, 378 k-points): 52 s on 16 vCPUs (Intel Xeon).", "Together these used 28 vCPU-minutes."]}}